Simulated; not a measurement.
{"formula": "Ti2VW", "space_group": "F-43m", "property": "orbital make-up of the electronic states", "method": {"name": "r²SCAN, with Löwdin's projections of the states", "program": "our DFT code", "known_error": "In our tests on 61 crystals, our DFT code and VASP agreed within 0.05 eV on a centre and 1 point on a share nine times in ten, but another choice of orbitals often changes a share by 10 to 60% of itself, and typically moves a centre by 0.1 eV, or by 0.3 for an early metal's d and 0.7 for a metal's p."}, "notes": ["Our DFT code projects the states on free atoms' orbitals, made orthogonal by Löwdin's method, and our own script averages over energy, so counts and shares are approximate.", "A shell's centre is the mean energy of the middle 80% of its filled states, over all its element's atoms, and its marks are the means around their 10% and 90% points. Its count includes its share of the bonds, so a formally empty shell has one too.", "Energies are from the Fermi level, and states are counted down to −17 eV. A shell may have gaps between its marks, so its centre is a mean and needn't be a level. Weight in a distant band can pull a mark far out, and the centre too.", "Densities of states are of both spins, and are converged to about 5%, except beside narrow peaks and in dips. Those at the Fermi level are averaged over about 0.1 eV, so beside a steep edge they take in its tail.", "The rest of the states lies in shells that aren't named, such as most elements' outer s, or in no orbital, as between the atoms. Most metals' empty p shells aren't projected on, so their neighbours' counts and shares take in part of that weight.", "These states are calculated without spin–orbit coupling, which would split W 5d.", "The remaining notes are on the crystal's structure and ground state.", "r²SCAN can give a metal moments that are too large, or that the real one lacks, and can choose the wrong order."], "structure": {"cell": {"a": 6.315}, "sites": [["Ti", "4a", 0, 0, 0], ["Ti", "4c", 0.25, 0.25, 0.25], ["V", "4b", 0.5, 0.5, 0.5], ["W", "4d", 0.75, 0.75, 0.75]], "relaxed_in": "r²SCAN", "starting_structure": "a calculated one from the Open Quantum Materials Database"}, "values": {"filled_shells": {"Ti 3d": {"electrons_per_atom": 2.9, "centre_eV": -1.45, "lower_mark_eV": -3.2, "upper_mark_eV": -0.2}, "V 3d": {"electrons_per_atom": 3.9, "centre_eV": -1.51, "lower_mark_eV": -3.0, "upper_mark_eV": -0.4}, "W 5d": {"electrons_per_atom": 5.2, "centre_eV": -1.82, "lower_mark_eV": -3.1, "upper_mark_eV": -0.6}}, "states_at_the_fermi_level_per_eV_per_atom": 1.2, "mean_states_per_eV_per_atom_in_ranges_from_the_fermi_level": {"−1.5 to 0 eV": 1.4, "−0.3 to 0 eV": 1.39, "0 to 0.3 eV": 1.13, "0 to 1.5 eV": 0.87}, "shares_at_the_fermi_level_percent": {"Ti 3d": 48, "V 3d": 22, "W 5d": 13, "the rest": 18}, "states_at_the_fermi_level_per_eV_per_atom_of_its_element": {"Ti 3d": 1.14, "V 3d": 1.04, "W 5d": 0.63}}, "ground_state": {"method": "r²SCAN", "program": "our DFT code", "energy_above_hull_meV_per_atom": 75, "magnetic_order": "ferromagnetic"}, "notes_on_the_results": {"notes": ["Within 1.5 eV of the Fermi level the density of states, per eV and atom and averaged over about 0.1 eV, is highest (1.70) at −1.10 eV. It stays above half of that from −1.88 to +0.68 eV, which reaches beyond those 1.5 eV. Within 1.5 eV of the Fermi level it is lowest (0.57) at +1.30 eV."]}, "run_times": {"this_property": ["Our DFT code, r²SCAN single point with density of states (4 atoms, 10×10×10 k-mesh, 18×18×18 k-mesh for the density of states, spin-polarised): 47 s on 4 vCPUs (AMD EPYC)."]}}